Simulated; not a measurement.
{"material": "amorphous Sb₄₃Ge₂₄Se₂₆Te₇", "family": "selector and phase-change alloys", "design": {"base": "Sb", "second": "Ge", "second_percent": 24, "third": "Te", "third_percent": 7, "fourth": "Se", "fourth_percent": 26}, "nominal_atomic_percent": {"Ge": 24.0, "Sb": 43.0, "Se": 26.0, "Te": 7.0}, "method": "One cell of this glass, which learned potentials quenched from the melt and DFT then relaxed. One cell's values scatter about the glass's. The melts were cooled under a load, which was chosen to bring six trial glasses near their measured densities. So fast a quench leaves more disorder than a real glass has, and the composition may really crystallise or unmix. VASP then calculated the cells in r²SCAN+rVV10 at one k-point, without spin. A cell counts as relaxed if no force is over 0.15 eV/Å. A learned potential proposes how the ions follow a strain or a field, and directions in which it slides are pinned. That can leave one cell's modulus a fifth too high. The moduli are Voigt's averages, an upper bound. Neighbours are counted within 0.4 Å of the sum of their covalent radii but not across four-membered rings, and their means are over the atoms. The mean bond length averages each kind of bond's median. The formation energy is from the elements' crystals and molecules, whose runs had their own cutoff and k-meshes, with no correction. The electrons' responses are plain r²SCAN's. The spectrum is of independent electrons on a finer mesh, with the empty bands raised by HSE06's shift. Tauc's line is fitted where α is 100,000 to 400,000 per cm. The index is at 1550 nm, from that spectrum alone. The index leaves out the defects' absorption, below the Tauc gap or under 0.25 eV in r²SCAN. A nearly gapless cell's index can be a fifth from the others'.", "check_against_measurements": {"summary": "Against measurements on chalcogenide films and glasses, this method's mean error, and its root-mean-square error in a change, were: density 3% low and 4% (32 cases, and 1 with no value); Young's modulus 14% low and 20% (32 cases); index 7% high and 11% (18 cases); dielectric constant κ 4% high and 24% (8 cases, and 2 with no value); Tauc gap 22% low and 29% (27 cases). Over amorphous materials of all sorts, they were 1% high and 2% for 50 bond lengths, and 1% high and 13% for 53 coordination numbers. Between like materials the Tauc gap did no better than predicting no change. There were too few cases to judge dielectric constant κ. No formation energy or thermal conductivity was compared.", "properties": {"density": {"bar": "met", "least_change_taken_as_resolved": "10%"}, "Young's modulus": {"bar": "missed, with an error in a change of 20%, against a bar of 13% and 44% for predicting no change", "least_change_taken_as_resolved": "22%"}, "refractive index": {"bar": "missed, with an error in a change of 11%, against a bar of 3.5% and 22% for predicting no change", "least_change_taken_as_resolved": "13%"}, "mean bond length": {"bar": "missed, with an error in a change of 2.7% among films, against a bar of 2% and 22% for predicting no change", "least_change_taken_as_resolved": "4%"}, "mean coordination number": {"bar": "missed, with an error in a change of 13% (15% among films), against a bar of 10% and 69% for predicting no change", "least_change_taken_as_resolved": "17%"}}, "failed": {"Tauc gap, between like materials": "an error in a change of 29%, against a bar of 9% and 24% for predicting no change"}}, "atoms_in_the_cell": {"Ge": 24, "Sb": 42, "Se": 26, "Te": 7}, "density_g_per_cm3": 5.699, "youngs_modulus_gpa": 34.981, "mean_coordination": 3.03, "mean_bond_length_angstrom": 2.696, "formation_energy_ev_per_atom": -0.006, "bulk_modulus_gpa": 21.511, "shear_modulus_gpa": 14.232, "failures": [], "structure_from_the_learned_potential": {"cubic_cell_side_angstrom": 14.119, "positions_angstrom": {"Ge": [[2.592, 6.081, 11.374], [11.722, 3.682, 6.585], [14.014, 4.209, 5.557], [1.812, 8.966, 7.485], [2.682, 13.136, 6.448], [10.724, 9.162, 11.077], [6.26, 2.481, 10.248], [8.095, 2.769, 8.64], [3.234, 7.408, 5.063], [13.892, 6.891, 12.972], [13.853, 11.32, 5.778], [11.263, 8.822, 4.526], [7.256, 1.924, 13.681], [0.166, 8.619, 9.394], [9.027, 0.241, 0.35], [7.908, 7.524, 3.94], [6.701, 4.515, 11.588], [6.283, 4.629, 4.773], [3.295, 0.614, 0.371], [6.206, 10.725, 9.846], [3.845, 8.15, 11.468], [2.63, 9.969, 12.464], [2.978, 3.947, 5.855], [11.456, 13.927, 4.283]], "Sb": [[8.344, 5.345, 7.949], [3.718, 10.972, 1.948], [0.412, 10.634, 11.152], [11.706, 8.691, 8.591], [0.946, 7.869, 3.501], [3.727, 2.632, 9.38], [10.135, 2.696, 2.576], [5.168, 3.925, 13.678], [6.064, 13.175, 8.638], [2.676, 1.895, 12.235], [0.453, 0.088, 11.789], [5.434, 6.346, 1.101], [8.776, 12.327, 7.937], [9.42, 13.332, 10.598], [0.433, 0.279, 8.954], [11.476, 1.208, 7.568], [5.181, 7.08, 7.173], [7.494, 6.825, 10.368], [11.144, 5.192, 8.757], [8.752, 1.265, 6.51], [12.732, 9.37, 12.975], [11.991, 8.465, 2.005], [6.067, 8.095, 12.988], [4.181, 9.084, 8.991], [11.77, 5.644, 2.443], [2.14, 5.793, 14.013], [12.306, 12.664, 13.458], [0.389, 5.077, 3.039], [9.309, 8.306, 0.726], [5.065, 11.805, 6.39], [6.518, 9.13, 5.671], [0.785, 13.465, 3.051], [11.68, 11.352, 7.501], [13.171, 2.59, 11.468], [5.943, 10.806, 14.022], [10.455, 2.609, 9.98], [0.872, 3.212, 0.017], [4.934, 0.837, 3.628], [0.103, 6.146, 10.414], [8.182, 5.819, 1.803], [8.503, 10.779, 11.703], [9.4, 3.765, 5.162]], "Se": [[8.295, 9.626, 2.718], [1.793, 11.272, 4.118], [2.577, 2.278, 1.901], [9.808, 6.955, 11.583], [13.708, 13.779, 5.609], [1.382, 2.261, 5.488], [4.21, 5.233, 9.872], [3.072, 13.956, 8.879], [3.772, 5.169, 3.914], [0.305, 2.884, 9.164], [1.3, 11.4, 7.698], [2.212, 9.289, 0.639], [11.856, 12.477, 10.657], [4.761, 8.772, 3.618], [6.359, 12.873, 4.415], [12.474, 1.931, 3.4], [1.522, 5.481, 6.979], [9.043, 0.25, 2.736], [9.9, 7.04, 5.28], [6.43, 0.656, 11.762], [5.437, 14.058, 1.181], [6.574, 2.847, 3.126], [1.952, 12.746, 0.587], [10.309, 10.858, 5.306], [8.075, 9.798, 8.409], [4.259, 11.725, 12.253]], "Te": [[5.198, 2.862, 6.699], [13.449, 8.014, 5.818], [12.494, 12.128, 2.414], [9.008, 3.688, 12.669], [12.03, 5.273, 13.796], [9.648, 11.689, 0.094], [11.406, 1.207, 13.816]]}}, "structure_relaxed_by_dft": {"cubic_cell_side_angstrom": 14.189, "positions_angstrom": {"Ge": [[2.484, 5.986, 11.336], [11.857, 3.838, 6.546], [14.106, 4.314, 5.448], [1.769, 8.919, 7.474], [2.722, 13.283, 6.67], [10.808, 9.246, 11.096], [6.436, 2.502, 10.479], [8.32, 2.769, 8.9], [3.091, 7.575, 5.18], [14.022, 7.09, 13.102], [13.946, 11.403, 5.623], [11.204, 8.786, 4.523], [7.01, 1.904, 14.051], [0.126, 8.738, 9.407], [8.942, 0.24, 0.433], [7.791, 7.506, 3.92], [6.627, 4.614, 11.781], [6.281, 4.721, 4.741], [3.335, 0.498, 0.423], [6.291, 10.533, 9.996], [3.779, 8.085, 11.459], [2.619, 9.957, 12.484], [2.989, 4.022, 5.849], [11.613, 14.018, 4.308]], "Sb": [[8.322, 5.32, 8.014], [3.7, 10.977, 1.897], [0.446, 10.759, 11.143], [11.74, 8.939, 8.552], [0.922, 7.944, 3.409], [3.897, 2.565, 9.451], [10.145, 2.597, 2.609], [4.971, 4.145, 13.842], [6.124, 13.058, 8.87], [2.731, 1.793, 12.326], [0.357, 0.216, 11.9], [5.464, 6.523, 1.177], [8.798, 12.237, 8.043], [9.516, 13.46, 10.585], [0.503, 0.014, 9.072], [11.833, 1.461, 7.789], [5.208, 7.221, 7.172], [7.487, 6.817, 10.403], [11.19, 5.472, 8.621], [9.045, 1.184, 6.843], [12.782, 9.533, 12.971], [11.959, 8.471, 1.984], [6.038, 8.084, 12.974], [4.126, 9.106, 8.99], [11.828, 5.624, 2.372], [2.371, 5.598, 14.0], [12.28, 12.753, 13.495], [0.412, 5.169, 2.939], [9.332, 8.287, 0.678], [5.087, 11.867, 6.508], [6.525, 9.247, 5.657], [0.791, 13.534, 3.015], [11.726, 11.574, 7.321], [13.662, 3.02, 11.332], [5.934, 10.764, 14.095], [10.872, 2.971, 10.096], [0.959, 3.12, 0.083], [4.986, 0.809, 3.791], [14.136, 6.274, 10.504], [8.199, 5.788, 1.727], [8.69, 10.938, 11.71], [9.482, 3.596, 5.257]], "Se": [[8.226, 9.612, 2.633], [1.816, 11.319, 4.066], [2.678, 2.214, 1.943], [9.875, 6.998, 11.523], [13.873, 13.879, 5.593], [1.387, 2.346, 5.438], [4.124, 5.201, 9.765], [3.147, 13.758, 9.14], [3.83, 5.255, 3.952], [0.498, 2.703, 8.971], [1.281, 11.36, 7.581], [2.211, 9.267, 0.58], [11.953, 12.59, 10.67], [4.682, 8.933, 3.696], [6.559, 13.109, 4.73], [12.567, 1.913, 3.249], [1.503, 5.575, 6.931], [9.152, 0.156, 2.857], [9.834, 6.998, 5.275], [6.544, 0.627, 11.938], [5.38, 13.872, 1.409], [6.65, 2.758, 3.232], [1.864, 12.789, 0.535], [10.263, 10.861, 5.242], [8.142, 9.672, 8.451], [4.271, 11.719, 12.317]], "Te": [[5.175, 2.917, 6.745], [13.459, 8.053, 5.744], [12.565, 12.166, 2.452], [8.784, 3.872, 13.164], [12.121, 5.357, 13.784], [9.596, 11.764, 0.091], [11.186, 1.21, 13.593]]}}, "run_times": ["melt and quench on a learned NEP in LAMMPS, and an anneal on PET-MAD-S 1.6, 6 runs (99 to 101 atoms): 736 to 940 s each on 4 vCPUs (AMD EPYC, Intel Xeon).", "r²SCAN+rVV10 relaxation in VASP, 6 runs (99 to 101 atoms): 374 to 1,084 s each on 16 vCPUs (AMD EPYC, Intel Xeon).", "r²SCAN response to a field in VASP, 2 runs (99 to 101 atoms): 3,532 to 4,188 s each on 16 vCPUs (AMD EPYC, Intel Xeon).", "r²SCAN+rVV10 elastic constants in VASP, 6 runs (99 to 101 atoms): 609 to 1,404 s each on 16 vCPUs (AMD EPYC, Intel Xeon).", "HSE06 levels in VASP, 4 runs (99 to 101 atoms): 164 to 235 s each on 16 vCPUs (AMD EPYC, Intel Xeon).", "r²SCAN optical spectrum in VASP, 4 runs (99 to 101 atoms): 445 to 721 s each on 16 vCPUs (AMD EPYC).", "r²SCAN response to a field in VASP, with no result, 2 runs: 76 to 139 s each on 16 vCPUs (AMD EPYC, Intel Xeon).", "r²SCAN+rVV10 force constants in VASP (101 atoms): 713 s on 16 vCPUs (AMD EPYC)."]}